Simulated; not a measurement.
{"formula": "ScMg2Cu", "space_group": "Cmcm", "property": "orbital make-up of the electronic states", "method": {"name": "r²SCAN, with Löwdin's projections of the states", "program": "our DFT code", "known_error": "In our tests on 61 crystals, our DFT code and VASP agreed within 0.05 eV on a centre and 1 point on a share nine times in ten, but another choice of orbitals often changes a share by 10 to 60% of itself, and typically moves a centre by 0.1 eV, or by 0.3 for an early metal's d and 0.7 for a metal's p."}, "notes": ["Our DFT code projects the states on free atoms' orbitals, made orthogonal by Löwdin's method, and our own script averages over energy, so counts and shares are approximate.", "A shell's centre is the mean energy of the middle 80% of its filled states, over all its element's atoms, and its marks are the means around their 10% and 90% points. Its count includes its share of the bonds, so a formally empty shell has one too.", "Energies are from the Fermi level, and states are counted down to −12 eV, or −17 for Sc 3d. A shell may have gaps between its marks, so its centre is a mean and needn't be a level. Weight in a distant band can pull a mark far out, and the centre too.", "Densities of states are of both spins, and are converged to about 5%, except beside narrow peaks and in dips. Those at the Fermi level are averaged over about 0.1 eV, so beside a steep edge they take in its tail.", "The d shell of Sc is wide enough to take in part of the neighbours' states, so its weight in the filled states and at the Fermi level can be too high."], "caution": "Some of these results are doubtful; see the notes after them.", "values": {"filled_shells": {"Sc 3d": {"electrons_per_atom": 2.0, "centre_eV": -1.33, "lower_mark_eV": -3.6, "upper_mark_eV": -0.2}, "Cu 3d": {"electrons_per_atom": 9.8, "centre_eV": -3.37, "lower_mark_eV": -3.7, "upper_mark_eV": -3.0}}, "states_at_the_fermi_level_per_eV_per_atom": 0.66, "mean_states_per_eV_per_atom_in_ranges_from_the_fermi_level": {"−1.5 to 0 eV": 0.54, "−0.3 to 0 eV": 0.65, "0 to 0.3 eV": 0.63, "0 to 1.5 eV": 0.8}, "shares_at_the_fermi_level_percent": {"Sc 3d": 54, "Cu 3d": 2, "the rest": 43}, "states_at_the_fermi_level_per_eV_per_atom_of_its_element": {"Sc 3d": 1.45, "Cu 3d": 0.06}}, "structure": {"cell": {"a": 3.581, "b": 10.376, "c": 8.449}, "sites": [["Sc", "4c", 0, 0.062, 0.25], ["Mg", "8f", 0, 0.3588, 0.0517], ["Cu", "4c", 0, 0.757, 0.25]], "relaxed_in": "r²SCAN", "starting_structure": "a calculated one from the Alexandria database"}, "ground_state": {"method": "r²SCAN", "program": "our DFT code", "energy_above_hull_meV_per_atom": 36, "magnetic_order": "none"}, "notes_on_the_results": {"notes": ["Within 1.5 eV of the Fermi level the density of states, per eV and atom and averaged over about 0.1 eV, is highest (1.21) at +1.25 eV. Within 1.5 eV of the Fermi level it is lowest (0.40) at +0.40 eV.", "The rest of the states lies in shells that aren't named, such as most elements' outer s, or in no orbital, as between the atoms. At the Fermi level it is so large that the named shells are a poor description. Most metals' empty p shells aren't projected on, so their neighbours' counts and shares take in part of that weight.", "The remaining notes are on the crystal's structure and ground state.", "Another structure of this formula, one from Alexandria in space group I4/mmm, lies 19 meV per atom below the crystal."]}, "run_times": {"this_property": ["Our DFT code, r²SCAN single point with density of states (8 atoms, 605 k-points, 2,888-point k-mesh for the density of states): 24 s on 16 vCPUs (AMD EPYC)."]}}